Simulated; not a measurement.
{"formula": "InAlSe3", "space_group": "P6_1", "property": "band gap", "method": {"name": "HSE06, without phonons or spin–orbit coupling, but for the values that name the coupling", "program": "dft", "known_error": "In our tests on 150 semiconductors to which it gave 1 to 4 eV, HSE06 missed the measured gap by 0.3 eV on average, and was up to about 1 eV too narrow in ionic ones."}, "notes": ["HSE06's band edges were sought on its k-mesh, at points where the ground state's bands lie at or near their edges, and where its own levels pointed to a narrower gap. So a place that symmetry doesn't fix is usually taken from those bands, and is only rough.", "Coordinates of k are in the reciprocal axes of the conventional cell."], "structure": {"cell": {"a": 7.008, "c": 18.724}, "sites": [["In", "6a", 0.0043, 0.3356, 0], ["Al", "6a", 0.0166, 0.3305, 0.6376], ["Se", "6a", 0.0129, 0.7193, 0.0093], ["Se", "6a", 0.0243, 0.6469, 0.3495], ["Se", "6a", 0.0455, 0.3678, 0.1519]], "relaxed_in": "r²SCAN+rVV10", "starting_structure": "a calculated one from the Materials Project"}, "values": {"band_gap_eV": 2.63, "gap_type": "indirect", "valence_top_at": "near k = (0.11, 0.06, 0.33)", "conduction_bottom_at": "Γ", "least_direct_gap_eV": 2.72, "least_direct_gap_at": "Γ", "band_gap_with_spin_orbit_eV": 2.58}, "ground_state": {"method": "r²SCAN+rVV10", "program": "dft", "energy_above_hull_meV_per_atom": 0, "band_gap_eV": 2.14, "magnetic_order": "none"}, "notes_on_the_results": {"notes": ["At their nearest, the two edges' k-points lie 0.19 Å⁻¹ apart.", "The gap with spin–orbit coupling is HSE06's, less the 0.05 eV that the coupling takes from the gap in r²SCAN on this structure."]}, "run_times": {"this_property": ["HSE06 single point with band energies (30 atoms, 18 k-points, bands at 3 k-points): 1.7 min on 32 vCPUs (AMD EPYC).", "r²SCAN single point, 2 runs (30 atoms): 24 s (32 k-points) and 49 s (54 k-points) on 4 vCPUs.", "r²SCAN single point with band energies, 2 runs (30 atoms, 32 k-points): 93 s (bands at 37 k-points) and 3.3 min (bands at 32 k-points) on 4 vCPUs (Intel Xeon).", "r²SCAN+SOC single point with band energies (30 atoms, 32 k-points, with a search for the band edges over many further k-points): 3.2 min on 16 vCPUs (AMD EPYC).", "Together these used 2.2 vCPU-hours.", "Of these, the runs added for a study of the band edges with spin–orbit coupling (methods run: r²SCAN, r²SCAN+SOC) used 76 vCPU-minutes.", "A calculation may also rest on runs that weren't added for it."]}}